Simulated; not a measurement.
{"formula": "Cs2Rb2PuO6", "space_group": "C2/m", "property": "spin–orbit splittings at the band edges", "method": {"name": "r²SCAN with spin–orbit coupling", "program": "dft", "known_error": "In our tests on 11 semiconductors with no atom heavier than tellurium, r²SCAN's split-off energies were typically 5% under the measured ones (in Carrier and Wei, arXiv:cond-mat/0403409), while its gaps are usually too narrow, and its spin splittings have had only one test against measurement (Sakano et al., arXiv:1205.3005)."}, "notes": ["The bands, and so the gap, were made self-consistent with spin–orbit coupling, with no atom moved.", "The crystal has an inversion, which with time reversal keeps every level twofold, so no band's spins are split.", "Coordinates of k are in the reciprocal axes of the conventional cell.", "The remaining notes are on the crystal's structure and ground state.", "The ground state's two gaps alone don't show whether spin–orbit coupling has inverted the bands.", "Where empty 5f levels set the gap, that in r²SCAN can be far narrower than a hybrid functional's, and we haven't tested it against measurement.", "With spin–orbit coupling a gap in r²SCAN is usually too narrow, unless the bands are inverted, so it needn't be nearer the real one than the gap without."], "values": {"r²SCAN_gap_without_the_coupling_eV": 0.76, "r²SCAN_gap_with_the_coupling_eV": 0.47, "valence_top_at": "near k = (0.17, 0, −0.55)", "conduction_bottom_at": "Γ", "valence_spin_splitting_meV": 0, "valence_spin_splitting_coefficient_α_eV_Å": 0, "conduction_spin_splitting_meV": 0, "conduction_spin_splitting_coefficient_α_eV_Å": 0}, "structure": {"cell": {"a": 7.037, "b": 11.195, "c": 6.938, "beta": 110.07}, "sites": [["Cs", "4g", 0, 0.1824, 0], ["Rb", "4h", 0, 0.3449, 0.5], ["Pu", "2c", 0, 0, 0.5], ["O", "4i", 0.1648, 0, 0.318], ["O", "8j", 0.1728, 0.1256, 0.6697]], "relaxed_in": "r²SCAN", "starting_structure": "a calculated one from the Alexandria database"}, "ground_state": {"method": "r²SCAN", "program": "dft", "energy_above_hull_meV_per_atom": 106, "magnetic_order": "none"}, "notes_on_the_results": {"notes": ["Without the coupling, the valence edge at the zone-boundary point k = (0.5, 0.5, −0.5) has three levels within 273 meV. With it, the second pair of levels there lies 247 meV lower than the first, and the third 471 meV lower. The closest fit to one threefold level has a split-off energy of 289 meV. That doesn't count as a value, since without the coupling another level lies only 120 meV beyond them, and may be among those pairs.", "Without the coupling, the conduction edge isn't a threefold level that lies clear of the other bands, so it gets no split-off energy."]}, "run_times": {"this_property": ["r²SCAN+SOC single point with band energies (11 atoms, 63 k-points, with a search for the band edges over many further k-points): 2.5 min on 16 vCPUs (AMD EPYC)."]}}